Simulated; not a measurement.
{"formula": "WMoS4", "space_group": "Amm2", "property": "one free layer's structure and bands, and the energy to peel it off the crystal", "method": {"name": "r²SCAN+rVV10, with HSE06 for the gap that is marked so", "program": "dft", "known_error": "In our tests its exfoliation energies lay within the wide scatter of measurements for three crystals and 35% under the one measurement for a fourth, the gaps of 11 monolayers were on average a fifth narrower than tunnelling spectra give on a substrate (which itself narrows them), and the ionisation energies of three dichalcogenides were within 0.15 eV of the usual values on a substrate, so that with the narrow gaps their affinities came out 0.4 to 0.6 eV too large, while wide-gap BN's ionisation energy was 1.5 eV too small. Those tests were all without HSE06."}, "notes": ["X lies along the layer's a, and Y along its b.", "The layer's other figures leave out spin–orbit coupling.", "The shortest contact between the crystal's layers is S–S.", "The layer was relaxed with about 14 Å of vacuum between its images, keeping its symmetry, and wasn't tested for distortions or unstable vibrations. Its cell is converged to about 0.3% by its stress, with any steps made between relaxations in fixed cells.", "The space group and the ground state are the bulk crystal's, as are the sizes of the errors in the later notes, though their warnings about the method hold for the layer too.", "The remaining notes are on the crystal's structure and ground state.", "The gap in r²SCAN+rVV10 is typically 20 to 30% too narrow, by our tests."], "caution": "Some of these results are doubtful; see the notes after them.", "values": {"exfoliation_energy_meV_per_Å2": 20.8, "exfoliation_energy_meV_per_atom": 60, "exfoliation_energy_from_a_better_stacking_meV_per_Å2": 22.5, "layer_band_gap_eV": 1.84, "layer_gap_is_direct": null, "layer_least_direct_gap_eV": 1.85, "layer_least_direct_gap_at": "a point 0.7 of the way from Γ to X", "layer_band_gap_hse06_eV": 2.21, "layer_band_gap_with_spin_orbit_eV": 1.7, "layer_ionisation_energy_eV": 6.07, "layer_electron_affinity_eV": 4.23, "layer_magnetic_order": "none", "layer_thickness_between_outermost_nuclei_Å": 3.12, "layer_strain_when_freed_percent": {"least": -0.2, "greatest": 0.1}, "layer_spacing_in_the_crystal_Å": 6.32, "shortest_contact_between_layers_Å": 3.58}, "structure": {"free_layer": {"layer_group_in_its_standard_setting": "pm2m", "cell": {"a": 3.172, "b": 5.495, "gamma": 90.0}, "columns": ["element", "x", "y", "height_Å"], "atoms": [["W", 0.0, 0.1658, 0.0], ["Mo", 0.5, 0.668, 0.0], ["S", 0.0, 0.8342, -1.559], ["S", 0.5, 0.3331, -1.557], ["S", 0.5, 0.3331, 1.557], ["S", 0.0, 0.8342, 1.559]], "relaxed_in": "r²SCAN+rVV10"}, "bulk_crystal": {"cell": {"a": 3.179, "b": 12.642, "c": 5.488}, "sites": [["W", "2a", 0, 0, 0], ["Mo", "2b", 0.5, 0, 0.4978], ["S", "4d", 0, 0.1233, 0.3319], ["S", "4e", 0.5, 0.1231, 0.8329]], "relaxed_in": "r²SCAN+rVV10", "starting_structure": "a calculated one from the Open Quantum Materials Database"}}, "ground_state": {"method": "r²SCAN+rVV10", "program": "dft", "energy_above_hull_meV_per_atom": 3, "magnetic_order": "none"}, "notes_on_the_results": {"notes": ["By an estimate from runs of rigid layers, the crystal would gain 1.7 meV/Å² by sliding its layers to another stacking.", "The layer's gap comes out indirect, with its valence top at Γ and its conduction bottom at a point 0.7 of the way from Γ to X, but by under 0.1 eV, too little for the method to settle.", "In HSE06, by the DFT code, at the same positions and without spin–orbit coupling, the layer's gap is 2.21 eV, direct or nearly so. The crystal's gap in HSE06 is 1.53 eV.", "In the DFT code's r²SCAN+rVV10, the layer's gap is 1.70 eV with spin–orbit coupling and 1.84 eV without.", "The remaining notes are on the crystal's structure and ground state.", "The crystal's relaxation moved far from the starting structure."]}, "run_times": {"this_property": ["r²SCAN+rVV10 single point, 27 runs (6 atoms): from 6 s to 22 s (both of those: 175 k-points) on 4 vCPUs, summing to 5.2 min.", "r²SCAN+rVV10 relaxation in a fixed cell, 4 runs (6 atoms, 35 k-points, cell with vacuum): from 9 s (3 steps) to 13 s (5 steps) on 4 vCPUs (AMD EPYC), summing to 44 s.", "r²SCAN+rVV10 single point with band energies, 5 runs (6 atoms): from 8 s (30 k-points, bands at 13 k-points) to 25 s (35 k-points, bands at 24 k-points, cell with vacuum) on 4 vCPUs, summing to 88 s.", "HSE06 single point with band energies, 2 runs (6 atoms): 17 s (30 k-points, bands at 5 k-points) and 20 s (150 k-points, bands at 4 k-points) on 16 vCPUs (AMD EPYC).", "r²SCAN+rVV10+SOC single point with band energies, 2 runs (6 atoms, 18 k-points): 8 s (bands at 14 k-points) and 15 s (with a search for the band edges over many further k-points) on 16 vCPUs (AMD EPYC).", "Together these used 45 vCPU-minutes."]}}